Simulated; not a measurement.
{"formula": "LiFeF5", "space_group": "C2/c", "property": "effective masses", "method": {"name": "r²SCAN+U without spin–orbit coupling or phonons, as the bare bands' conductivity masses, averaged over each edge's carriers at 300 K", "program": "The DFT code and BoltzTraP2 26.3.1"}, "notes": ["A carrier's mass is the harmonic mean over directions.", "The distance to the next band is the least at one k-point, among the states within 0.1 eV of the edge.", "The moments are held in their order, which a real crystal may have lost at 300 K. Another order, even of nearly the same energy, can halve or double a heavy mass.", "Values are capped at 50 mₑ. A heavier mass is only rough, and the interpolation's noise can make it far too light.", "These masses can depend strongly on the U, and with the same U two codes differed by a quarter in one of our tests. Real carriers in such a crystal may hop as small polarons, which are left out.", "The remaining notes are on the crystal's structure and ground state.", "In our tests on five chlorides and bromides, the gap in r²SCAN with a U was up to 1.5 eV too narrow. We have tested no fluoride, whose gap may be several eV too narrow.", "r²SCAN+U can choose the wrong magnetic order, or give one to a crystal that really has none."], "caution": "Some of these results are doubtful; see the notes after them.", "structure": {"cell": {"a": 8.399, "b": 5.808, "c": 7.575, "beta": 118.56}, "sites": [["Li", "4e", 0, 0.4746, 0.25], ["Fe", "4a", 0, 0, 0], ["F", "4e", 0, 0.1149, 0.25], ["F", "8f", 0.0381, 0.2891, 0.9547], ["F", "8f", 0.2354, 0.048, 0.6378]], "relaxed_in": "r²SCAN+U (U = 2.5 eV on Fe)", "starting_structure": "a calculated one from the Materials Project"}, "values": {"electron_mass_mₑ": 6.1, "electron_masses_by_direction_mₑ": {"along b": 3.0, "along [101]": 6.1, "at 7° from [10−1]": "over 50"}, "electron_density_of_states_mass_mₑ": 7.8, "effective_density_of_conduction_states_at_300_K_per_cm3": 5.5e+20, "distance_to_the_next_conduction_band_of_its_spin_eV": 0.0, "hole_mass_mₑ": 4.4, "hole_masses_by_direction_mₑ": {"along c": 1.7, "along b": 12, "normal to the bc plane": "over 50"}, "hole_density_of_states_mass_mₑ": 11, "effective_density_of_valence_states_at_300_K_per_cm3": 9.6e+20, "distance_to_the_next_valence_band_of_its_spin_eV": 0.0}, "ground_state": {"method": "r²SCAN+U", "program": "dft", "energy_above_hull_meV_per_atom": 13, "magnetic_order": "antiferromagnetic"}, "notes_on_the_results": {"notes": ["Electrons: 3.05 mₑ along b, 6.13 along [101] and 1200 at 7° from [10−1], with a harmonic mean of 6.10. Their density-of-states mass, with all bands and valleys, is 7.84 mₑ. At the edge's own wavevector, the next band of its spin lies 0.18 eV higher. Among the states within 0.1 eV of the edge, that vertical distance falls to zero.", "Holes: 1.68 mₑ along c, 12.2 along b and 320 normal to the bc plane, with a harmonic mean of 4.42. Their density-of-states mass, with all bands and valleys, is 11.3 mₑ. Two bands of one spin meet at the edge, to within 5 meV.", "The gap of these bands, 1.67 eV, is well under HSE06's, 3.19, but HSE06 can overstate the gaps of such compounds, so either may be the nearer.", "The magnetic cell is twice as large as the crystal's primitive cell. That folds the bands, so the next band can be the same one, brought from another wavevector."], "on_the_method": {"known_error": "We have no test on magnets or on bands as narrow as its electrons' and holes', whose masses depend strongly on the functional and the U, and whose real carriers often hop as small polarons."}}, "run_times": {"this_property": ["r²SCAN+U single point with band energies, 5 runs (28 atoms, 120 k-points, spin-polarised): from 27 s (bands at 48 k-points) to 2.0 min (bands at 294 k-points) on 16 vCPUs (Intel Xeon), summing to 7.0 min.", "BoltzTraP2, band interpolation and Boltzmann transport (28 atoms, 12 bands, 564 irreducible k-points): 5 s on 4 vCPUs (AMD EPYC).", "Together these used 1.9 vCPU-hours."]}}